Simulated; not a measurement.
{"series": "Hf0.5Zr0.5O2 with 2n Dy on cation sites and n anion vacancies, in a cell of 32 formula units, stress-free", "what_changes": "the number n", "about": "These values are gathered from the members' own records, and the series may have further members that aren't given here. A pair of members is compared in the methods that have both. The methods disagree on it if two put it in opposite orders, each by more than any stated margin, and it's otherwise too close to tell if one is within that margin. Signs are counted likewise. A percentage is null where the mean size is within the margin. Agreement between methods doesn't show that they're right.", "quantities": [{"quantity": "the monoclinic (P2₁/c) phase's energy over the polar phase's, in meV per formula unit"}, {"quantity": "the tetragonal (P4₂/nmc) phase's energy over the polar phase's, in meV per formula unit"}, {"quantity": "the polar phase's gap, in eV", "methods_and_checks": ["DFT, from structures that the learned potential PET-MAD proposed. Each semilocal functional has its own relaxations, and any other method is a single point on those of r²SCAN+rVV10. The gap counts a defect's level. The nearest checks against measurements follow. The HSE06 gap, against a film of Hf0.5Zr0.5O2: 6% too high on 1 value (mark 10%). This met our marks."], "agreement": {"margin": 0.03, "all methods": {"on_each_pair's_order": {"agree": 5, "disagree": 0, "too_close_to_tell": 1}}, "r²SCAN against r²SCAN+rVV10": {"on_each_pair's_order": {"agree": 6, "disagree": 0}, "mean_difference": 0.0375, "mean_absolute_difference_as_percent_of_the_mean_size": 0.9}, "PBEsol against r²SCAN+rVV10": {"on_each_pair's_order": {"agree": 5, "disagree": 0, "too_close_to_tell": 1}, "mean_difference": -0.46, "mean_absolute_difference_as_percent_of_the_mean_size": 11.0}, "LDA against r²SCAN+rVV10": {"on_each_pair's_order": {"agree": 5, "disagree": 0, "too_close_to_tell": 1}, "mean_difference": -0.468, "mean_absolute_difference_as_percent_of_the_mean_size": 11.2}, "HSE06 against r²SCAN+rVV10": {"on_each_pair's_order": {"agree": 5, "disagree": 0, "too_close_to_tell": 1}, "mean_difference": 1.12, "mean_absolute_difference_as_percent_of_the_mean_size": 26.7}}}, {"quantity": "the barrier to uniform reversal by the tetragonal structure, in meV per formula unit"}, {"quantity": "the barrier to uniform reversal across the cation planes, in meV per formula unit"}, {"quantity": "the barrier on the lowest free path found, in meV per formula unit"}, {"quantity": "the polarisation that reverses by the tetragonal structure, in μC/cm²", "methods_and_checks": ["DFT, from structures that the learned potential PET-MAD proposed. Each semilocal functional has its own relaxations, and any other method is a single point on those of r²SCAN+rVV10. The nearest checks against measurements follow, for r²SCAN+rVV10. The polarisation by the tetragonal route, against spontaneous ones inferred from Y-doped HfO2 films: 12% off on 3 values (mark 20%). This met our marks. That polarisation, against √3 times the remanent one of (111) HfO2 films with Ce, Y or Zr: 2.1 times as large on 5 values (mark 20%); the changes are 46% off; 2 of 2 go the right way. This missed our marks. A remanent value counts only the part of a film that is polar and switches."], "agreement": {"margin": 0.3, "all methods": {"on_each_pair's_order": {"agree": 1, "disagree": 0}}, "r²SCAN against r²SCAN+rVV10": {"on_each_pair's_order": {"agree": 1, "disagree": 0}, "mean_difference": -1.7, "mean_absolute_difference_as_percent_of_the_mean_size": 3.3}, "PBEsol against r²SCAN+rVV10": {"on_each_pair's_order": {"agree": 1, "disagree": 0}, "mean_difference": 0.65, "mean_absolute_difference_as_percent_of_the_mean_size": 1.3}, "LDA against r²SCAN+rVV10": {"on_each_pair's_order": {"agree": 1, "disagree": 0}, "mean_difference": 2.7, "mean_absolute_difference_as_percent_of_the_mean_size": 5.3}}}, {"quantity": "the polarisation that reverses across the cation planes, in μC/cm²", "methods_and_checks": ["DFT, from structures that the learned potential PET-MAD proposed. Each semilocal functional has its own relaxations, and any other method is a single point on those of r²SCAN+rVV10. The nearest checks against measurements follow, for r²SCAN+rVV10. The polarisation by the tetragonal route, against spontaneous ones inferred from Y-doped HfO2 films: 12% off on 3 values (mark 20%). This met our marks. That polarisation, against √3 times the remanent one of (111) HfO2 films with Ce, Y or Zr: 2.1 times as large on 5 values (mark 20%); the changes are 46% off; 2 of 2 go the right way. This missed our marks. A remanent value counts only the part of a film that is polar and switches."], "agreement": {"margin": 0.3, "all methods": {"on_each_pair's_order": {"agree": 3, "disagree": 0}}, "r²SCAN against r²SCAN+rVV10": {"on_each_pair's_order": {"agree": 3, "disagree": 0}, "mean_difference": 0.967, "mean_absolute_difference_as_percent_of_the_mean_size": 1.4}, "PBEsol against r²SCAN+rVV10": {"on_each_pair's_order": {"agree": 3, "disagree": 0}, "mean_difference": -0.1, "mean_absolute_difference_as_percent_of_the_mean_size": 0.1}, "LDA against r²SCAN+rVV10": {"on_each_pair's_order": {"agree": 1, "disagree": 0}, "mean_difference": -0.3, "mean_absolute_difference_as_percent_of_the_mean_size": 0.4}}}]}